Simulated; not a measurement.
{"formula": "Zr2BC", "space_group": "Cmcm", "property": "Bader charges", "method": {"name": "r²SCAN, with Bader's analysis of the density", "program": "our DFT code", "known_error": "In our tests on over 100 crystals, our DFT code's and VASP's mean charges of an element differed by 0.01 e in the median, and by about 0.3 e at most, in perchlorates, where our DFT code's match a calculation with all the electrons."}, "notes": ["Sites are numbered by element in the order of the structure's list, and are given only where an element's atoms differ by 0.05 e or more.", "A Bader charge is not an oxidation state: in a salt it's usually smaller, and in an alloy it also counts how the atoms share the space.", "Our own script averages the atoms' charges, and gives any maximum of the density on a bond between two like atoms of a non-metal or metalloid to those atoms.", "Electrons between the atoms, as in an electride, count as an atom's unless the density has a maximum there."], "structure": {"cell": {"a": 3.428, "b": 19.278, "c": 3.269}, "sites": [["Zr", "4c", 0, 0.0702, 0.25], ["Zr", "4c", 0, 0.3076, 0.25], ["B", "4c", 0, 0.4755, 0.25], ["C", "4c", 0, 0.1889, 0.25]], "relaxed_in": "r²SCAN", "starting_structure": "a calculated one from the Alexandria database"}, "values": {"mean_charges_e": {"Zr": 1.75, "B": -1.34, "C": -2.15}, "charges_of_unlike_sites_e": {"Zr1": 1.63, "Zr2": 1.86}, "mean_basin_volumes_Å3": {"Zr": 12.9, "B": 13.0, "C": 15.1}}, "ground_state": {"method": "r²SCAN", "program": "our DFT code", "energy_above_hull_meV_per_atom": 66, "magnetic_order": "none"}, "run_times": {"this_property": ["Our DFT code, r²SCAN single point with Bader charges (8 atoms, 810 k-points): 16 s on 4 vCPUs (AMD EPYC)."]}}